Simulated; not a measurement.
{"formula": "Na3POS3", "space_group": "Cmc2_1", "property": "lattice thermal conductivity", "of": {"temperature_K": 300}, "method": {"name": "the phonons' Boltzmann equation with three-phonon, four-phonon and isotope scattering, and wave-like tunnelling between branches, on forces from r²SCAN", "program": "The DFT code, and phono3py 4.13, with our own scripts for the force constants, the four-phonon rates and the isotopes' scattering", "known_error": "In our test of r²SCAN near 300 K on 7 crystals with such strongly damped phonons, it was typically a factor of 1.4 from the measured value, and mostly too low. Our first tests had four-phonon rates from the quartic constants alone. With this record's method, on r²SCAN's or r²SCAN+rVV10's forces from the DFT code, 68 crystals' conductivities near 300 K lay a median of 12% above their measured values, and missed them by a factor of 1.3 on average. Most of those have no molecular ion."}, "notes": ["The conductivity is a mean over directions, for the perfect lattice as it is at 0 K, whether or not that survives to this temperature.", "The force constants were fitted to the forces in 86 randomly displaced supercells, with Born charges found by perturbation theory with r²SCAN.", "The strongest bonds set the cubic forces' share, which says little of a loosely held atom.", "The carriers' medians are weighted by the heat that each mode carries, and that of the free path needn't be the product of the other two. These medians follow whichever modes still carry the heat, so more scattering can raise them.", "Branches are counted from the lowest at each wavevector.", "The phonons' mesh has 450 wavevectors, and a listed mode's share of the heat is that of all its equivalent wavevectors together. The modes nearest Γ also stand for the longer waves that the mesh misses, so their shares, and those of the lowest frequencies, depend on the mesh. The four-phonon rates are sampled at random, so the lifetime and share of a mode that is scattered mostly that way can be far off.", "Tunnelling between branches is in the conductivity, and is left out of the shares of the heat and of the medians.", "An element's sites are numbered in the order in which the structure lists them.", "Wavevectors q are in the reciprocal axes of the conventional cell. After ≡ comes the shortest equivalent one.", "The remaining notes are on the crystal's structure and ground state.", "The gap in r²SCAN is typically 20 to 30% too narrow, by our tests."], "caution": "Some of these results are doubtful; see the notes after them.", "values": {"conductivity_W_per_m_K": 1.3, "conductivity_by_axis_W_per_m_K": {"a": 1.2, "b": 1.0, "c": 1.6}, "isotopically_pure_conductivity_W_per_m_K": 1.3, "conductivity_in_100_nm_grains_W_per_m_K": 1.0, "conductivity_by_axis_within_one_100_nm_grain_W_per_m_K": {"a": 0.95, "b": 0.77, "c": 1.3}, "frequency_below_which_heat_is_carried_in_100_nm_grains_cm-1": {"50%": 50, "90%": 543}, "percent_of_heat_by_the_lowest_three_branches_in_100_nm_grains": 64, "lattice_thermal_diffusivity_mm2_per_s": 0.72, "isochoric_heat_capacity_MJ_per_m3_K": 1.74, "heat_carriers": {"median_free_path_nm": null, "median_speed_km_per_s": 2.3, "median_lifetime_ps": null, "percent_of_heat_capacity_that_carries_half_the_heat": null}, "frequency_below_which_heat_is_carried_cm-1": {"50%": 39, "90%": 232}, "percent_of_heat_by_frequency_cm-1": {"0 to 100": 81, "100 to 200": 7, "200 to 300": 2, "300 to 400": 0, "400 to 500": 0, "500 to 600": 7, "over 600": 2}, "percent_of_heat_by_branch": {"1": 35, "2": 26, "3": 13, "4": 2, "5": 2, "6": 1, "7 to 48": 23}, "modes_that_carry_the_most_heat": [{"branch": 2, "at": "q = (1/5, 0, 0)", "equivalent_wavevectors": 2, "frequency_cm-1": 19, "speed_km_per_s": 2.7, "lifetime_ps": null, "percent_of_heat": null}, {"branch": 1, "at": "q = (1/5, 1/5, 0)", "equivalent_wavevectors": 4, "frequency_cm-1": 23, "speed_km_per_s": 2.5, "lifetime_ps": null, "percent_of_heat": null}, {"branch": 2, "at": "q = (0, 0, 1/9)", "equivalent_wavevectors": 2, "frequency_cm-1": 16, "speed_km_per_s": 2.6, "lifetime_ps": null, "percent_of_heat": null}, {"branch": 2, "at": "q = (0, 1/5, 0)", "equivalent_wavevectors": 2, "frequency_cm-1": 13, "speed_km_per_s": 2.3, "lifetime_ps": null, "percent_of_heat": null}, {"branch": 1, "at": "q = (0, 1/5, 1/9)", "equivalent_wavevectors": 4, "frequency_cm-1": 20, "speed_km_per_s": 2.5, "lifetime_ps": null, "percent_of_heat": null}, {"branch": 1, "at": "q = (0, 0, 1/9)", "equivalent_wavevectors": 2, "frequency_cm-1": 15, "speed_km_per_s": 2.4, "lifetime_ps": null, "percent_of_heat": null}, {"branch": 3, "at": "q = (0, 1/5, 1/9)", "equivalent_wavevectors": 4, "frequency_cm-1": 40, "speed_km_per_s": 4.5, "lifetime_ps": null, "percent_of_heat": null}, {"branch": 1, "at": "q = (0, 1/5, 0)", "equivalent_wavevectors": 2, "frequency_cm-1": 11, "speed_km_per_s": 1.9, "lifetime_ps": null, "percent_of_heat": null}], "heat_capacity_weighted_anharmonic_linewidth_percent_of_frequency": 5.8, "cubic_forces_at_classical_thermal_displacements_percent_of_harmonic": 19, "four_phonon_percent_of_heat_carrying_phonons_scattering": 16, "tunnelling_percent_of_conductivity": 21}, "structure": {"cell": {"a": 9.51, "b": 11.568, "c": 5.89}, "sites": [["Na", "4a", 0, 0.1293, 0], ["Na", "8b", 0.202, 0.3825, 0.0459], ["P", "4a", 0, 0.2942, 0.4355], ["O", "4a", 0, 0.3033, 0.1765], ["S", "4a", 0, 0.1199, 0.5208], ["S", "8b", 0.1792, 0.3674, 0.5626]], "relaxed_in": "r²SCAN", "starting_structure": "a measured one from the Crystallography Open Database"}, "ground_state": {"method": "r²SCAN", "program": "dft", "energy_above_hull_meV_per_atom": 0, "magnetic_order": "none"}, "notes_on_the_results": {"notes": ["The isotopes' scattering is by Tamura's formula, with each atom's density of modes from our own sum over 20,833 wavevectors, in place of phono3py's widths.", "The four-phonon rates are our own sum of the golden rule. Beside the quartic constants, their amplitude has the cubic ones in second order, which cancel much of the quartic term where stiff bonds swing.", "Resonances, which the three-phonon rates already count, are subtracted from the four-phonon ones, and a rate that then falls below zero is set to zero.", "In a piezoelectric crystal single modes' lifetimes are sensitive to the dynamical quadrupoles, which are left out. So the listed modes have no lifetimes or shares of the heat, and only the speed is given for the carriers.", "The conductivity would be 18% higher without four-phonon scattering, and unchanged in the relaxation-time approximation.", "Our own correction for the longest sound waves, which phono3py's mesh samples poorly, gives 13% of the conductivity.", "The grains' walls are taken to scatter every phonon. The conductivity in grains includes 0.27 W/(m K) of tunnelling, which was calculated again with the walls' scattering added to the modes' widths. The values by axis within one grain include tunnelling.", "Tunnelling isn't calculated again for the mean values without four-phonon scattering and with one isotope of each element, but is held at 0.27 W/(m K).", "By the fitted force constants, the lowest optical mode at Γ is 55 cm⁻¹, with 73% of its kinetic energy on Na (48% on Na1 and 26% on Na2) and 26% on S (22% on S2); and the lowest mode of the waves that double the cell, at the zone-boundary point q = (1, 0, 0) ≡ (0, 1, 0), is 36 cm⁻¹, moving the atoms mostly along a, with 47% of its kinetic energy on S (32% on S2 and 15% on S1), 33% on Na (22% on Na2 and 11% on Na1) and 14% on P. Under 40 cm⁻¹ the fit can be off by tens of cm⁻¹, and can hide a weak instability. A mode can be low because its atoms are heavy, so these shares needn't show which atom is held most loosely.", "At 300 K its phonons are strongly damped. Heat then also shifts their frequencies, which is left out, and can change the value by a third or more.", "A separate calculation of its harmonic spectrum, by frozen waves, found no imaginary mode at its own wavevectors."]}, "run_times": {"this_property": ["Drawing of randomly displaced supercells: 2 s on 4 vCPUs (AMD EPYC).", "r²SCAN single point, 86 runs: from 5 s (64 atoms, 4 k-points) to 26 s (80 atoms, 2×2×2 k-mesh) on 16 vCPUs (AMD EPYC), summing to 16 min.", "r²SCAN single point, 4 runs (48 atoms, 4 k-points): 18 to 20 s each on 4 vCPUs (AMD EPYC), summing to 77 s.", "r²SCAN DFPT permittivity and Born charges with their ground state (16 atoms, 32 k-points, further k-points of its own for the field's response): 17 s on 16 vCPUs (AMD EPYC).", "phono3py and our own script, phonon Boltzmann transport with three-phonon scattering and randomly sampled four-phonon processes, after a fit of force constants to given forces (16 atoms, 450 three-phonon q-points): 11 min on 16 vCPUs (AMD EPYC).", "Together these used 7.3 vCPU-hours."]}}